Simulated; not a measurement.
{"step": "MoOI* → MoO* + I*", "face": "Mo(110)", "about": "Part of a network of reactions for the thermal atomic layer deposition of Mo on itself. The slab was cut from the crystal at rev-vdW-DF2's lattice (a = 3.149 Å), and is 6.7 Å thick, with its lowest 50% of atoms held. In rev-vdW-DF2's tests of this slab with Cl, CO and an adatom, a finer k-mesh than the energies' moved an energy of adsorption by up to 0.03 eV (1.5%), a wider cell (where the site was the same) by 0.02 eV (0.8%), and more held layers by 0.02 eV (0.9%), where the percentages are of those energies' mean size. ", "method": "Plane-wave PAW DFT in our DFT code. rev-vdW-DF2 made the structures and vibrations, from starts that learned potentials proposed, and r²SCAN+rVV10, optB88-vdW and RPBE are single points on those structures. optB88-vdW is close kin to rev-vdW-DF2, so their agreement shows little, and RPBE has no dispersion, so it binds large fragments too weakly. A star marks what is adsorbed. Each fragment is alone in its cell on a clean face, where a film that grows is crowded and rough. Energies are electronic, with no zero-point energy unless they say so. The slab is Mo64, with its lowest 32 atoms held, in a cell of 1.12 nm² by 22.5 Å, with a dipole correction. Its k-mesh is 2×2 shifted for structures and 3×3 for energies, which are extrapolated from a Gaussian smearing of 0.2 eV. Each energy had a search for lower electronic states. rev-vdW-DF2's also tested for a magnet, and the other methods have spin only where it found one. Wavenumbers are with the slab held still, so by the reduced mass the stretch of a bond to one of its atoms is too low, by up to about half where that atom is much the lighter. Reactants and products are each at their lowest found, and apart, from runs that aren't among those timed here. Atoms count as bonded within 1.22 times the sum of their covalent radii plus 0.1 Å, and hollows of different stacking aren't told apart.", "search": "The learned potential PET-MAD began 18 scans and 40 guesses with the bonds half made, and refined the lowest, which it also tried at 24 other places. Another learned potential climbed from 32 copies of the lowest tops. DFT tried 4 of the lowest paths, and a lower one may exist. Moves between sites and conformers are taken to be faster than the step. One calculator jumped between all these structures, which is the likely cause of any warning on its trajectory's energy.", "known_errors": ["Against 15 barriers of small molecules on Ru, Rh, Ir and NiAl, derived from measurements (three are those of functionals that match molecular beams, one of them RPBE), the mean absolute error was 0.41 eV (46% of the mean size) in rev-vdW-DF2, 0.50 (55%) in r²SCAN+rVV10, 0.35 (39%) in optB88-vdW and 0.16 (18%) in RPBE. On average rev-vdW-DF2 put the 7 from the gas 0.56 eV (77%) too low, the 5 splittings on the surface 0.29 eV (31%) too low and the 3 recombinations 0.28 eV (22%) too high. In rev-vdW-DF2, 29 differences between them of over 0.2 eV (0.87 on average) were 58% off, and 86% had the right sign. So rev-vdW-DF2 missed our pass mark (0.2 eV and 25%, with differences under 50% off and 85% right in sign). RPBE met it. Trends between faces are barely tested. No measured case had a halogen, a precursor or a large ligand, or was on Mo or a silicide.", "In all 26 whole reactions that were checked against tabulated enthalpies (of metal halides, carbonyls and RuO₄), all four methods put the way from the gaseous precursor to the film too far uphill, by a mean 1.6 to 1.9 eV a molecule (47% to 57% of the mean size). Their spread doesn't show this error, and how it's shared among the steps is unknown.", "A random 162 steps were searched again on PET-MAD alone, about three times as hard and from another seed. In rev-vdW-DF2 its top was over 0.1 eV lower (about 14% of a typical barrier) in 24, and that much higher in 11. Only 10 of the lower ones were converged saddles that lead to the products, and those were at most 0.5 eV lower.", "As a test of the program alone, VASP made r²SCAN+rVV10 single points on the same structures for 1099 steps of smaller fragments without spin. Its barriers differed from our DFT code's by a mean 0.004 eV (0.6% of their mean size), and by at most 0.03."], "outcome": "The top is a saddle that was converged on DFT's forces, with a negative curvature along its mode. DFT relaxations from its two sides gave the structures before and after it. Those could stop at 0.05 eV/Å, so either may be a shelf and no true minimum.", "top_above_the_reactants_eV": {"rev-vdW-DF2": 0.33, "r²SCAN+rVV10": 0.35, "optB88-vdW": 0.31, "RPBE": 0.29, "range": "0.06 eV, 19% of their mean size (0.04 eV without RPBE)"}, "reaction_energy_eV": {"rev-vdW-DF2": 0.24, "r²SCAN+rVV10": 0.25, "optB88-vdW": 0.23, "RPBE": 0.22, "range": "0.03 eV, 13% of their mean size (0.02 eV without RPBE)", "signs": "agree"}, "rates": {"about": "By transition-state theory, at kT/h over the highest in free energy of the top and the two sides, with no tunnelling, diffusion or count of equivalent paths. Where two fragments meet, a constant is per site, and is to be multiplied by both coverages. The adsorbate's atoms vibrate harmonically on a rigid slab, with imaginary modes and those under 50 cm⁻¹ raised to that, which understates the entropy of what is loosely bound.", "°C": [200, 300, 400], "forward": {"rev-vdW-DF2_zero_point_change_to_the_top_eV": -0.01, "rev-vdW-DF2_prefactor_over_the_top_at_300_°C_per_s": "2.8e+12", "log10_rate_constant_per_s": {"rev-vdW-DF2": [9.0, 9.6, 10.1], "r²SCAN+rVV10": [8.8, 9.5, 9.9], "optB88-vdW": [9.3, 9.8, 10.2], "RPBE": [9.4, 10.0, 10.3], "range": [0.6, 0.5, 0.4], "range_without_RPBE": [0.5, 0.3, 0.3]}}, "backward": {"rev-vdW-DF2_zero_point_change_to_the_top_eV": 0.0, "rev-vdW-DF2_prefactor_over_the_top_at_300_°C_per_s": "2.4e+12", "log10_rate_constant_per_s": {"rev-vdW-DF2": [11.5, 11.7, 11.8], "r²SCAN+rVV10": [11.4, 11.6, 11.7], "optB88-vdW": [11.6, 11.7, 11.8], "RPBE": [11.6, 11.8, 11.9], "range": [0.2, 0.2, 0.2], "range_without_RPBE": [0.2, 0.1, 0.1]}}}, "in_rev-vdW-DF2": {"apart": {"MoOI*": "Mo to 4 Mo; I to 3 Mo; O to 3 Mo", "MoO*": "Mo to 4 Mo; O to 3 Mo", "I*": "I to 3 Mo"}, "along_the_path": {"before": {"eV_against_the_top_on_the_structures_mesh": -0.34, "parting_Mo1–I2_Å": 2.91, "bonded": "Mo to 4 Mo; I to 3 Mo; O to 3 Mo"}, "top": {"eV_against_the_top_on_the_structures_mesh": 0.0, "parting_Mo1–I2_Å": 3.26, "bonded": "Mo to 4 Mo; I to 3 Mo; O to 3 Mo"}, "after": {"eV_against_the_top_on_the_structures_mesh": -0.07, "parting_Mo1–I2_Å": 4.03, "bonded": "Mo to 4 Mo; I to 3 Mo; O to 3 Mo"}}, "at_the_top": {"bonds_to_the_slab_Å": {"Mo1–Mo(s)": [2.44, 2.44, 2.69, 3.05], "I2–Mo(s)": [2.76, 3.05, 3.15], "O3–Mo(s)": [2.1, 2.1, 2.32]}, "own_bonds_Å": {"Mo1–I2": 3.26, "Mo1–O3": 2.11}, "bader_charge_e": -1.2, "bader_charges_e": {"Mo1": 0.35, "I2": -0.43, "O3": -1.12}, "work_function_eV": {"clean": 4.84, "with_it": 4.36}, "d_band_centre_of_the_bonded_atoms_when_clean_eV": -0.21, "largest_move_of_a_slab_atom_Å": 0.15, "wavenumbers_cm-1": "34i 34 93 120 123 211 279 358 460", "structure_Å": "Mo1 0.00 0.00 1.85; I2 2.49 -2.01 2.50; O3 -0.56 1.99 1.44; Mo(s) -1.13 -1.21 0.05; Mo(s) -2.10 1.40 0.13; Mo(s) 1.57 -1.20 0.02; Mo(s) 0.79 1.35 -0.02; Mo(s) 2.54 -3.86 0.07; Mo(s) 4.32 -1.25 0.05; Mo(s) -0.28 3.87 0.11"}}, "run_times": ["a search for a fragment's poses with the learned potential PET-MAD (67 atoms): 223 s on 16 vCPUs (AMD EPYC).", "a search for a step's saddles with the learned potential PET-MAD (67 atoms): 312 s on 16 vCPUs (AMD EPYC).", "rev-vdW-DF2 search for a saddle and its ends in our DFT code, with the learned potential PET-MAD choosing the steps, 2 runs (67 atoms): 416 to 663 s each on 16 vCPUs (AMD EPYC).", "rev-vdW-DF2 relaxation of a slab in our DFT code (64 atoms): 29 s on 16 vCPUs (AMD EPYC).", "rev-vdW-DF2 single point on a slab in our DFT code, with a search for lower electronic states, 3 runs (64 to 67 atoms): 19 to 429 s each on 16 vCPUs (AMD EPYC).", "r²SCAN+rVV10 single point on a slab in our DFT code, with a search for lower electronic states, 2 runs (64 to 67 atoms): 123 to 220 s each on 16 vCPUs (AMD EPYC).", "optB88-vdW single point on a slab in our DFT code, with a search for lower electronic states, 2 runs (64 to 67 atoms): 37 to 64 s each on 16 vCPUs (AMD EPYC).", "RPBE single point on a slab in our DFT code, with a search for lower electronic states, 2 runs (64 to 67 atoms): 32 to 57 s each on 16 vCPUs (AMD EPYC).", "searches for saddles and their ends with a learned potential, and not DFT (67 atoms): 16 s on one shared H100.", "rev-vdW-DF2 force constants of an adsorbate by finite differences in our DFT code (67 atoms): 289 s on 16 vCPUs (AMD EPYC)."]}